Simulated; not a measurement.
{"formula": "Ba6RhTe2I3", "space_group": "C2/m", "property": "orbital make-up of the electronic states", "method": {"name": "r²SCAN+rVV10, with Löwdin's projections of the states", "program": "our DFT code", "known_error": "In our tests on 61 crystals, our DFT code and VASP agreed within 0.05 eV on a centre and 1 point on a share nine times in ten, but another choice of orbitals often changes a share by 10 to 60% of itself, and typically moves a centre by 0.1 eV, or by 0.3 for an early metal's d and 0.7 for a metal's p."}, "notes": ["Our DFT code projects the states on free atoms' orbitals, made orthogonal by Löwdin's method, and our own script averages over energy, so counts and shares are approximate.", "A shell's centre is the mean energy of the middle 80% of its filled states, over all its element's atoms, and its marks are the means around their 10% and 90% points. Its count includes its share of the bonds, so a formally empty shell has one too.", "Energies are from the Fermi level, and states are counted down to −12 eV, or −17 for Ba 5p, Te 5s, Te 5p and I 5p. A shell may have gaps between its marks, so its centre is a mean and needn't be a level. Weight in a distant band can pull a mark far out, and the centre too.", "Densities of states are of both spins, and are converged to about 5%, except beside narrow peaks and in dips. Those at the Fermi level are averaged over about 0.1 eV, so beside a steep edge they take in its tail.", "The rest of the states lies in shells that aren't named, such as most elements' outer s, or in no orbital, as between the atoms. Most metals' empty p shells aren't projected on, so their neighbours' counts and shares take in part of that weight.", "The empty d shell of Ba is projected on for the shares, and not for the counts.", "The d shell of Ba is wide enough to take in part of the neighbours' states, so its weight at the Fermi level can be too high.", "These states are calculated without spin–orbit coupling, which would split Ba 5p, I 5p and Te 5p.", "The remaining notes are on the crystal's structure and ground state.", "r²SCAN+rVV10 can give a metal moments that are too large, or that the real one lacks, and can choose the wrong order."], "structure": {"cell": {"a": 8.555, "b": 14.513, "c": 8.55, "beta": 109.68}, "sites": [["Ba", "4i", 0.2332, 0, 0.7634], ["Ba", "8j", 0.2161, 0.1476, 0.2086], ["Rh", "2a", 0, 0, 0], ["Te", "4g", 0, 0.3359, 0], ["I", "2d", 0, 0.5, 0.5], ["I", "4h", 0, 0.1851, 0.5]], "relaxed_in": "r²SCAN+rVV10", "starting_structure": "a calculated one from the Alexandria database"}, "values": {"filled_shells": {"Ba 5p": {"electrons_per_atom": 6.0, "centre_eV": -14.83, "lower_mark_eV": -15.2, "upper_mark_eV": -14.5}, "Rh 4d": {"electrons_per_atom": 9.1, "centre_eV": -2.18, "lower_mark_eV": -2.4, "upper_mark_eV": -1.9}, "Te 5s": {"electrons_per_atom": 1.9, "centre_eV": -11.76, "lower_mark_eV": -13.0, "upper_mark_eV": -11.7}, "Te 5p": {"electrons_per_atom": 5.4, "centre_eV": -3.49, "lower_mark_eV": -4.0, "upper_mark_eV": -3.2}, "I 5p": {"electrons_per_atom": 5.7, "centre_eV": -5.35, "lower_mark_eV": -5.7, "upper_mark_eV": -4.9}}, "states_at_the_fermi_level_per_eV_per_atom": 0.66, "mean_states_per_eV_per_atom_in_ranges_from_the_fermi_level": {"−1.5 to 0 eV": 0.11, "−0.3 to 0 eV": 0.31, "0 to 0.3 eV": 0.9, "0 to 1.5 eV": 0.78}, "shares_at_the_fermi_level_percent": {"Ba 5d": 79, "Rh 4d": 4, "I 5p": 2, "Te 5p": 1, "the rest": 14}, "states_at_the_fermi_level_per_eV_per_atom_of_its_element": {"Ba 5d": 1.05, "Rh 4d": 0.33, "Te 5s": 0.005, "Te 5p": 0.039, "I 5p": 0.043}}, "ground_state": {"method": "r²SCAN+rVV10", "program": "our DFT code", "energy_above_hull_meV_per_atom": 7, "magnetic_order": "ferromagnetic"}, "notes_on_the_results": {"notes": ["Within 1.5 eV of the Fermi level the density of states, per eV and atom and averaged over about 0.1 eV, is highest (1.01) at +1.45 eV. Unaveraged, it is under 0.002, as in a gap or a very light band, from about −1.58 to −0.53 eV."]}, "run_times": {"this_property": ["Our DFT code, r²SCAN+rVV10 single point with density of states, 4 runs (12 atoms, 800-point k-mesh for the density of states, spin-polarised): from 3.4 min to 10 min (both of those: 448 k-points) on 16 vCPUs, summing to 24 min.", "Of these, the runs added for the analysis of the shells (methods run: r²SCAN+rVV10) used 2.1 vCPU-hours.", "Of these, the runs added for the analysis of the Fermi level (methods run: r²SCAN+rVV10) used 4.3 vCPU-hours.", "A calculation may also rest on runs that weren't added for it."]}}